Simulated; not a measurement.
{"formula": "Sr3InRhO6", "space_group": "R-3c", "property": "point defect", "of": {"defect": "N on O's site"}, "method": {"name": "DD-RSH-CAM supercell at one k-point, with the atoms held where r²SCAN left them after a search in PBEsol, and corrected for its size", "program": "VASP 6.6.1, with our DFT code for the band gap and the permittivities, and pydefect 0.10.1 for the correction", "known_error": "Four deep acceptors' levels were 0.4 to 1.2 eV deeper than measured."}, "notes": ["Charges from +1 to −1 were calculated, in a supercell of 66 atoms whose images lie 9.6 Å apart. There, at one mean-value k-point, away from Γ, VASP relaxed nine defect structures with PBEsol, and then, with r²SCAN, the best at each charge that the defect held. A relaxation stops, often at its first step in the second functional, once it is predicted to gain under 4 meV more in the first or 8 meV in the second, and that gain is counted. One that runs out of steps may have up to 50 meV left. The size correction (after Kumagai and Oba) uses a static permittivity of 12.1 to 13.8 by axis.", "VASP then ran DD-RSH-CAM on three of the defect's structures and on the perfect cell, with the atoms held. Those are the states that were stable in r²SCAN or might become so, and the hybrid hasn't tested any other charge. The valence-band top is the perfect cell's highest level, moved by r²SCAN's step from its k-point to the true top, and the gap of 4.6 eV is DD-RSH-CAM's by our DFT code. DD-RSH-CAM's share of exact exchange falls from 100% at short range to 22% at long range, which is the inverse of the crystal's electronic permittivity, and is half way between at 0.3 Å. Where a band edge is made of d levels whose shell isn't full, DD-RSH-CAM's gap can be far too wide: by 1 to 3 eV in the monoxides from MnO to NiO (Liu et al., 2020, J. Phys.: Condens. Matter 32, 015502). In our tests it is 0.7 eV too wide in TiO₂, whose shell is empty, and in LiCoO₂, whose cobalt has no moment, it is 6.5 eV where HSE06 gives 4.2.", "Only the nearest neighbours are listed, so longer bonds may be left out.", "The remaining notes are on the crystal's structure and ground state.", "The gap of an oxide of Zn, Cd, In or tetravalent Sn in r²SCAN is often half the real one."], "caution": "Some of these results are doubtful; see the notes after them.", "values": {"host_band_gap_eV": 4.6, "stable_charges": [1, 0, -1], "transition_levels": [{"charges": "+1/0", "above_valence_band_eV": 0.65, "below_conduction_band_eV": 3.95}, {"charges": "0/-1", "above_valence_band_eV": 2.64, "below_conduction_band_eV": 1.96}]}, "structure": {"cell": {"a": 9.631, "c": 11.425}, "sites": [["Sr", "18e", 0.3694, 0, 0.25], ["In", "6a", 0, 0, 0.25], ["Rh", "6b", 0, 0, 0], ["O", "36f", 0.0206, 0.1748, 0.385]], "relaxed_in": "r²SCAN", "starting_structure": "a calculated one from the Materials Project"}, "ground_state": {"method": "r²SCAN", "program": "our DFT code", "energy_above_hull_meV_per_atom": 0, "magnetic_order": "none"}, "notes_on_the_results": {"notes": ["As the Fermi level rises through the gap, the defect's charge goes from +1 to 0, then −1. (+1/0) lies 0.65 eV above the valence-band top and 3.95 eV below the conduction-band bottom. (0/−1) lies 2.64 eV above the valence-band top and 1.96 eV below the conduction-band bottom.", "Counting from the valence-band top, the study from r²SCAN's energies, in HSE06's gap of 3.3 eV, has (0/−1) at 1.76 eV. That puts (0/−1) 1.56 eV below HSE06's conduction-band bottom.", "At a charge of −1, it has 1 Rh at 2.05 Å, 1 In at 2.16 Å and 4 Sr at 2.49 to 2.65 Å, where O had 1 Rh at 2.06 Å, 1 In at 2.22 Å and 4 Sr at 2.51 to 2.69 Å. At a charge of 0, with one unpaired electron and 69% of the atoms' spin on one N, it has 1 Rh at 1.93 Å, 1 In at 2.23 Å and 4 Sr at 2.62 to 2.73 Å, where O had 1 Rh at 2.06 Å, 1 In at 2.22 Å and 4 Sr at 2.51 to 2.69 Å. At a charge of +1, it has 1 O at 1.53 Å, 1 Rh at 1.97 Å, 1 In at 2.13 Å and 1 Sr at 2.46 Å, where O had 1 Rh at 2.06 Å, 1 In at 2.22 Å and 4 Sr at 2.51 to 2.69 Å (of which 3 Sr are now 2.77 to 3.35 Å away), and lies 0.8 Å off the site.", "At a charge of 0, DD-RSH-CAM leaves a force of 0.7 eV/Å, net of any in the perfect cell, on an atom, so that state might gain up to some tenths of an eV by relaxing.", "In the study in r²SCAN, the last hole at a charge of +1 is bound hardly more deeply, if at all, than one that traps itself in the perfect crystal, which gains 0.43 eV with its self-interaction avoided. So it may belong or pass to the host, and that charge may not be stable."]}, "run_times": {"this_property": ["Our DFT code, r²SCAN DFPT permittivity and Born charges with their ground state (22 atoms, 54 k-points, further k-points of its own for the field's response): 24 s on 16 vCPUs (AMD EPYC).", "Our DFT code, RPA@r²SCAN dielectric matrix at one q-point with its ground state (22 atoms, 4 k-points, 1,276 empty bands, 150 eV screening cutoff): 28 s on 16 vCPUs (AMD EPYC).", "Our DFT code, DD-RSH-CAM single point (22 atoms, 32 k-points): 49 s on 16 vCPUs (AMD EPYC).", "Our DFT code, r²SCAN single point (22 atoms, 32 k-points): 10 s on 4 vCPUs (AMD EPYC).", "Our DFT code, HSE06 single point (22 atoms, 32 k-points): 38 s on 16 vCPUs (AMD EPYC).", "Our DFT code, r²SCAN single point with band energies (22 atoms, 54 k-points, bands at 4 k-points): 15 s on 4 vCPUs (AMD EPYC).", "Our DFT code, r²SCAN DFPT Γ-point phonons, permittivity and Born charges with their ground state (22 atoms, 54 k-points, further k-points of its own for the field's response): 60 s on 16 vCPUs (AMD EPYC).", "pydefect, finite-size charge corrections, 10 runs: 2 to 3 s each on 4 vCPUs (AMD EPYC), summing to 21 s.", "Its runs, timed or not, include those on the perfect crystal, and the semilocal search for the defect's structures."]}}